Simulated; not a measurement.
{"formula": "AgCd2GaS4", "space_group": "Pmn2_1", "property": "relaxed structure and ground state", "method": {"name": "r²SCANh", "program": "dft", "in_general": "The crystal is relaxed with density functional theory in a plane-wave PAW code, using r²SCANh, a hybrid of r²SCAN with a tenth of exact exchange, with spin. DFT starts from a learned potential's guess (PET-MAD or PET-OMat) where that lies near the starting structure, and from the starting structure too where the guess goes far. A few collinear magnetic orders are tried wherever a moment survives, and the relaxation keeps the starting symmetry unless such an order lowers it. All this is at 0 K, for perfectly ordered crystals, without zero-point energy, spin–orbit coupling, a Hubbard U or long-range dispersion forces. Here r²SCAN relaxes each crystal first and searches its magnetic orders. r²SCANh then relaxes it again on a coarser k-mesh, and its energy is corrected to the usual mesh by the change that r²SCAN shows between the two. That leaves an error of about 2 meV per atom in an insulator, and up to 20 in a metal. Where both functionals give a crystal no moments and a gap of over 0.15 eV, and r²SCAN shows that the coarser mesh displaces its structure, that is corrected in the same way."}, "structure": {"cell": {"a": 8.176, "b": 6.922, "c": 6.622}, "sites": [["Ag", "2a", 0, 0.1596, 0], ["Cd", "4b", 0.2472, 0.3238, 0.4964], ["Ga", "2a", 0, 0.8224, 0.4999], ["S", "2a", 0, 0.1334, 0.6132], ["S", "2a", 0, 0.8191, 0.1561], ["S", "4b", 0.2316, 0.6745, 0.613]], "relaxed_in": "r²SCANh", "starting_structure": "a measured one from the Crystallography Open Database", "before_relaxation": {"space_group": "Pmn2_1", "cell": {"a": 8.139, "b": 6.939, "c": 6.601}, "sites": [["Ag", "2a", 0, 0.161, 0], ["Cd", "4b", 0.2477, 0.3264, 0.4972], ["Ga", "2a", 0, 0.8257, 0.5002], ["S", "2a", 0, 0.1394, 0.6132], ["S", "2a", 0, 0.8222, 0.1461], ["S", "4b", 0.2357, 0.6725, 0.6132]]}}, "values": {"volume_Å3_per_atom": 23.42, "density_g_per_cm3": 4.7, "formation_energy_eV_per_atom": -0.76, "band_gap_eV": 2.24, "least_direct_gap_eV": 2.24, "magnetic_order": "none"}, "measured": ["Measured at an unlisted temperature: a = 8.139 Å, b = 6.939 Å and c = 6.601 Å (Pervukhina et al., Acta Crystallographica E, 2005; COD 2205826). The relaxed volume is 0.5% larger. In the measured cell, the relaxed fractional coordinates put every atom within 0.07 Å of its measured place."], "notes_on_the_results": {"notes": ["Relaxed AgCd₂GaS₄: space group Pmn2_1, 16 atoms in the primitive cell, 23.42 Å³ per atom, 4.70 g/cm³", "Neighbours: Ag has 4 S (2 at 2.57 and 2 at 2.59 Å) [AgS₄ tetrahedron, angles 107 to 116°]. Cd has 4 S at 2.52 to 2.55 Å [CdS₄ tetrahedron]. Ga has 4 S at 2.28 Å [GaS₄ tetrahedron]. S1 has 1 Ga at 2.28 Å, 2 Cd at 2.53 Å and 1 Ag at 2.57 Å. S2 has 1 Ga at 2.28 Å, 2 Cd at 2.52 Å and 1 Ag at 2.57 Å. S3 has 1 Ga at 2.28 Å, 2 Cd at 2.54 and 2.55 Å and 1 Ag at 2.59 Å. The shortest Ag–Cd distance is 3.93 Å and Cd–Ga 4.00 Å.", "Formation energy: −0.760 eV per atom, from fcc Ag (space group Fm-3m), hcp Cd (space group P6_3/mmc), α-Ga (space group Cmce) and orthorhombic S₈ (space group Fddd).", "Magnetism: no moments.", "r²SCAN had relaxed the crystal to 23.47 Å³ per atom.", "Band gap (r²SCANh): 2.24 eV, direct, at Γ. On this structure r²SCAN's gap is 1.62 eV, and direct."]}, "run_times": {"this_calculation": ["r²SCAN single point, 4 runs (16 atoms): from 17 s (3×3×3 k-mesh) to 39 s (96 k-points) on 4 vCPUs, summing to 1.8 min.", "r²SCAN relaxation (16 atoms, 36 k-points, 4 steps): 7 s on 16 vCPUs (AMD EPYC).", "r²SCANh relaxation (16 atoms, 3×3×3 k-mesh, 3 steps): 1.9 min on 16 vCPUs (Intel Xeon).", "r²SCAN single point with band energies (16 atoms, 36 k-points, bands at 66 k-points): 14 s on 16 vCPUs (AMD EPYC).", "r²SCAN single point with band energies (16 atoms, 36 k-points, bands at 4 k-points): 21 s on 4 vCPUs (AMD EPYC).", "r²SCANh single point (16 atoms, 36 k-points): 21 s on 16 vCPUs (AMD EPYC).", "Together these used 50 vCPU-minutes."]}}